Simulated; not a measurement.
{"formula": "TiCr6Mn2", "space_group": "C2/m", "property": "magnetic ground state among collinear orders", "method": {"name": "r²SCAN", "program": "dft", "known_error": "On metals of V to Ni other than oxides and halides in our tests, it told rightly whether a magnet has a net moment or is an antiferromagnet in 82 of 96, made strong magnets' net moments 14% too large on average, and gave moments to 13 of 22 that have no magnetic order. Its competing phases and elements may have used any of our builds. Put on one zero, their energies agreed within 0.13 meV per atom in nine of ten, but about one magnetic run in fifty ended in another state."}, "notes": ["The moments are spins alone, and a site's is that within a sphere whose radius is about 0.4 of its atom's shortest bond.", "A label such as Cr1 counts that element's sites, in the structure's order.", "r²SCAN puts the magnetic metals Cr, Fe and Co too low in energy beside many of their compounds, so one that has been made can seem unstable, most of all where that element is among its competing phases.", "Plain r²SCAN's moments in the antiferromagnetic metals that we tested were about right where the measured ones are large, but 1 to 2 μB too high where those are about 2 μB or less. Plain r²SCAN also gives moments, small or large, to many metals that have no magnetic order.", "r²SCAN's large moments on Cr made several metals' volumes over 5% too large in our tests."], "caution": "Some of these results are doubtful; see the notes after them.", "structure": {"cell": {"a": 9.502, "b": 2.983, "c": 9.054, "beta": 108.84}, "sites": [["Ti", "2a", 0, 0, 0], ["Cr", "4i", 0.0015, 0, 0.6647], ["Cr", "4i", 0.333, 0, 0.114], ["Cr", "4i", 0.3344, 0, 0.4469], ["Mn", "4i", 0.3308, 0, 0.7749]], "relaxed_in": "r²SCAN", "starting_structure": "a calculated one from the Alexandria database"}, "values": {"magnetic_order": "antiferromagnetic", "kind_of_order_is_decided_in_this_method": true, "net_moment_μB_per_formula_unit": 0.0, "site_moments_μB": {"Ti": [0.98, -0.98], "Cr1": [2.68, -2.68], "Cr2": [2.48, -2.48], "Cr3": [2.66, -2.66], "Mn": [3.07, -3.07]}, "list_of_orders": [{"order": "the ground state's order (spins opposed in all of the Cr1–Cr3 pairs at 2.57 Å, all of the Cr2–Mn pairs at 2.58 Å, all of the Cr1–Cr2 pairs at 2.58 Å and all of the Cr3–Cr3 pairs at 2.59 Å)", "energy_meV_per_magnetic_atom": -377}, {"order": "spins opposed in none of the Cr1–Cr3 pairs at 2.57 Å, all of the Cr2–Mn pairs at 2.58 Å, all of the Cr1–Cr2 pairs at 2.58 Å and all of the Cr3–Cr3 pairs at 2.59 Å", "energy_meV_per_magnetic_atom": -122}, {"order": "spins opposed in all of the Cr1–Cr3 pairs at 2.57 Å, all of the Cr2–Mn pairs at 2.58 Å, all of the Cr1–Cr2 pairs at 2.58 Å and none of the Cr3–Cr3 pairs at 2.59 Å", "energy_meV_per_magnetic_atom": -114}, {"order": "spins opposed in all of the Cr1–Cr3 pairs at 2.57 Å, all of the Cr2–Mn pairs at 2.58 Å, none of the Cr1–Cr2 pairs at 2.58 Å and none of the Cr3–Cr3 pairs at 2.59 Å (0.8 to 2.3 μB on Cr)", "energy_meV_per_magnetic_atom": 0}]}, "ground_state": {"method": "r²SCAN", "program": "dft", "energy_above_hull_meV_per_atom": 56}, "notes_on_the_results": {"notes": ["By their coarse meshes of k-points, the list's energies can be several meV off.", "Spins are opposed in all of the Cr1–Cr3 pairs at 2.57 Å and in all of the Cr2–Mn pairs at 2.58 Å. The spins form alternating (010) layers, 1.5 Å apart.", "This is the lowest state found from 69 collinear starts. The list's distances and energies, per Cr or Mn atom, are from rougher runs with fewer k-points, on one structure close to the final one. With the two compared states relaxed and with the full k-points, this state lies 254 meV per Cr or Mn atom below the state without moments. The list leaves out further states, from −105 up."]}}